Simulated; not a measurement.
{"formula": "CrGeVO6", "space_group": "P4_2nm", "property": "magnetic ordering temperature, exchange couplings and magnons", "method": {"name": "r²SCAN+U (U = 1 eV on Cr and 1 eV on V) fit to collinear orders' energies, with a classical Monte Carlo", "program": "The DFT code and UppASD 6.0.2", "known_error": "On oxides and fluorides with a U it was mostly too low, and came within a quarter of the measured ordering temperature for 7 of 9 in our first test but only 1 of 11 in a second, where it gave 0.1 to 2 times the measured one, and it was far too high for a ferromagnetic iodide."}, "notes": ["The couplings are from the energies of collinear orders, with the relaxed crystal held. 14 runs were made, in cells of up to 36 atoms. The k-meshes have 50 to 100 points.", "The magnons are from linear spin-wave theory without anisotropy.", "The Curie–Weiss temperature is much rougher than an ordering temperature, and can have the wrong sign where couplings compete.", "A coupling's neighbours are the number of such pairs that an atom of its first site has, on average.", "With the same couplings, quantum spins S would have mean-field and Curie–Weiss temperatures (S + 1)/S times as large as these classical ones.", "With a U the couplings and magnons may still be too strong. Classical spins order too low, which can hide that in the temperature.", "The remaining notes are on the crystal's structure and ground state.", "In our tests on oxides, the gap in r²SCAN with a U missed measured ones by 0.5 eV on average, and was about as often too wide as too narrow.", "r²SCAN+U can choose the wrong magnetic order, or give one to a crystal that really has none."], "structure": {"cell": {"a": 4.488, "c": 8.626}, "sites": [["Cr", "2a", 0, 0, 0], ["Ge", "2a", 0, 0, 0.3323], ["V", "2a", 0, 0, 0.672], ["O", "4c", 0.1883, 0.1883, 0.4992], ["O", "4c", 0.1975, 0.1975, 0.1714], ["O", "4c", 0.1994, 0.1994, 0.8222]], "relaxed_in": "r²SCAN+U (U = 1 eV on Cr and 1 eV on V)", "starting_structure": "a calculated one from the Alexandria database"}, "values": {"neel_temperature_K": 13, "mean_field_temperature_K": 17, "curie_weiss_temperature_K": 0.75, "model_keeps_the_order": true, "magnon_bandwidth_meV": 3.6, "fastest_magnon_speed_km_per_s": 1.4, "slowest_magnon_speed_km_per_s": 0.79, "mean_spins_with_what_they_induce_μB": {"Cr": 3.0}, "chief_couplings": [{"pair": "Cr–Cr", "distance_Å": 4.49, "neighbours": 4, "spins": "opposed", "J_meV": 0.25}, {"pair": "Cr–Cr", "distance_Å": 5.35, "neighbours": 4, "spins": "opposed", "J_meV": -0.73}, {"pair": "Cr–Cr", "distance_Å": 5.35, "neighbours": 4, "spins": "parallel", "J_meV": 0.37}, {"pair": "Cr–Cr", "distance_Å": 6.35, "neighbours": 2, "spins": "parallel", "J_meV": 0.41}, {"pair": "Cr–Cr", "distance_Å": 8.63, "neighbours": 2, "spins": "opposed", "J_meV": -0.08}]}, "ground_state": {"method": "r²SCAN+U", "program": "dft", "energy_above_hull_meV_per_atom": 58, "magnetic_order": "antiferromagnetic"}, "notes_on_the_results": {"notes": ["They are fitted to E = −Σ J e·e over pairs of unit vectors, so a positive J favours parallel spins. There are 5 couplings, out to 8.6 Å, which take in those of longer bonds. The fit has no separate term for 3 bonds within that reach, the shortest at 6.35 Å, so their couplings are either missing or taken in by others. The fit misses the energies by 0.04 meV per spin, where those energies span 4.4 meV per spin.", "All of one atom's couplings add up to: Cr +4.40 meV. In such a sum each counts as positive where it favours this order. In the model, parallel spins lie 2.1 meV per spin above this order, with the structure held.", "In the model this order is stable against every small turn, so no spiral, canting or other order lies lower."]}, "run_times": {"this_property": ["r²SCAN+U single point, 12 runs (36 atoms, spin-polarised): from 13 s (50 k-points) to 38 s (60 k-points) on 16 vCPUs (AMD EPYC), summing to 4.8 min.", "r²SCAN+U single point, 2 runs (18 atoms, 100 k-points, spin-polarised): 20 to 30 s each on 4 vCPUs (AMD EPYC).", "UppASD, classical Heisenberg Monte Carlo temperature scan with the model's ground state and spin waves (4 spins and 32 couplings per cell, supercells of some thousands of spins): 28 s on 16 vCPUs (AMD EPYC).", "Together these used 87 vCPU-minutes."]}}